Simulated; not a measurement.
{"formula": "MgCdTe2", "space_group": "P3m1", "property": "point defect", "of": {"defect": "Mg vacancy"}, "method": {"name": "HSE06 supercell at one k-point, with the atoms held where r²SCAN+rVV10 left them after a search in PBEsol, and corrected for its size", "program": "VASP 6.6.1, with our DFT code for the band gap and the permittivities, and pydefect 0.10.1 for the correction", "known_error": "This sort of defect wasn't checked systematically, but donors' levels deeper than 0.1 eV were 0.3 eV from measured ones on average, and anion vacancies' 0.5 eV; it binds localised holes less deeply than our study in r²SCAN, by up to 2 eV in the widest gaps."}, "notes": ["Charges from +4 to −2 were calculated, in a supercell of 48 atoms whose images lie 11.8 Å apart. There, at one mean-value k-point, away from Γ, VASP relaxed 40 defect structures with PBEsol, and then, with r²SCAN+rVV10, the best at each charge that the defect held. A relaxation stops, often at its first step in the second functional, once it is predicted to gain under 4 meV more in the first or 8 meV in the second, and that gain is counted. One that runs out of steps may have up to 50 meV left. The size correction (after Kumagai and Oba) uses a static permittivity of 8.5 to 8.7 by axis.", "At a charge of 0 or above, the vacancy's holes can bond the anions around it in many ways. So further starting structures brought those anions together, or moved one towards the empty site. The most promising new structures, if any, were also relaxed in r²SCAN+rVV10, and count where it finds them clearly lower. A still lower one isn't ruled out.", "The remaining notes are on the crystal's structure and ground state.", "The gap in r²SCAN+rVV10 is typically 20 to 30% too narrow, by our tests.", "With spin–orbit coupling a gap in r²SCAN+rVV10 is usually too narrow, so it needn't be nearer the real one than the gap without."], "caution": "Some of these results are doubtful; see the notes after them.", "values": {"host_band_gap_eV": 2.22, "stable_charges": null, "transition_levels": [{"charges": "+2/-1", "above_valence_band_eV": null, "below_conduction_band_eV": null}, {"charges": "-1/-2", "above_valence_band_eV": 0.73, "below_conduction_band_eV": 1.5}]}, "structure": {"cell": {"a": 4.584, "c": 7.483}, "sites": [["Mg", "1a", 0, 0, 0], ["Cd", "1b", "1/3", "2/3", 0.4951], ["Te", "1a", 0, 0, 0.6266], ["Te", "1b", "1/3", "2/3", 0.1175]], "relaxed_in": "r²SCAN+rVV10", "starting_structure": "a calculated one from the Alexandria database"}, "ground_state": {"method": "r²SCAN+rVV10", "program": "our DFT code", "energy_above_hull_meV_per_atom": 4, "magnetic_order": "none"}, "notes_on_the_results": {"notes": ["VASP then ran HSE06 on four of the defect's structures and on the perfect cell, with the atoms held. Those are the states that were stable in r²SCAN or might become so, and the hybrid hasn't tested any other charge. The valence-band top is the perfect cell's highest level, moved by r²SCAN's step from its k-point to the true top, and the gap of 2.2 eV is HSE06's by our DFT code. These values leave out spin–orbit coupling, which narrows the ground state's gap by 0.25 eV.", "As the Fermi level rises through the gap, the defect's charge seems to go from +2 to −1, then −2. (+2/−1) isn't settled: at a charge of 0, a further hole may well be held like the one before it, but this method can't show by how much. The charge of +2 may not be stable at all, since the state at a charge of 0 may lie lower. (−1/−2) lies 0.73 eV above the valence-band top and 1.50 eV below the conduction-band bottom.", "Counting from the valence-band top, the study from r²SCAN+rVV10's energies, in the same gap, has (+2/−1) unsettled at 0.30 eV; (−1/−2) at 1.05 eV. That study's energy at a charge of −1 isn't plain r²SCAN's, whose self-interaction tends to spread a carrier. The trapped hole's energy is taken from its orbital, as calculated in the same structure without that carrier. Not all of that study's levels are settled.", "At a charge of −2, its 4 nearest Te (at first 2.79 Å away) move about 0.2 Å inwards. At a charge of −1, with one unpaired electron and 68% of the atoms' spin on one Te, its 4 nearest Te (at first 2.79 Å away) move by up to 0.2 Å outwards and 0.3 Å inwards. At a charge of +2, one Te atom nearby moves 3.2 Å, into the empty site, and then has 3 Te at 2.96 Å.", "With self-interaction taken out, the study in r²SCAN traps a hole 1.05 eV from the valence-band top, at a charge of −1. Methods can differ by half an eV or more on such a carrier, even on one structure.", "These further numbers aren't settled. By HSE06's own states, at +2, −1 and −2, (+2/−1) lies 0.58 eV above the valence-band top.", "At a charge of +2 it has in effect become Te on Mg's site beside a vacancy of Te. No barrier to that change was calculated, so a plain vacancy may persist, with other levels. Only the nearest neighbours are listed, so longer bonds may be left out.", "Another form of this crystal is 1 meV per atom lower, so this one may be unstable to a distortion that this supercell can't hold."]}, "run_times": {"this_property": ["Our DFT code, r²SCAN single point, 2 runs (4 atoms): 5 s (75 k-points) and 7 s (320 k-points) on 4 vCPUs (AMD EPYC).", "Our DFT code, r²SCAN single point with band energies, 3 runs (4 atoms): from 5 s (75 k-points, bands at 7 k-points) to 9 s (75 k-points, bands at 68 k-points) on 4 vCPUs (AMD EPYC), summing to 22 s.", "Our DFT code, HSE06 single point with band energies (4 atoms, 75 k-points, bands at 1 k-point): 17 s on 16 vCPUs (AMD EPYC).", "Our DFT code, r²SCAN DFPT Γ-point phonons, permittivity and Born charges with their ground state (4 atoms, 144 k-points, further k-points of its own for the field's response): 69 s on 4 vCPUs (AMD EPYC).", "pydefect, finite-size charge corrections, 47 runs: 2 to 4 s each on 4 vCPUs, summing to 2.2 min.", "Its runs, timed or not, include those on the perfect crystal, and the semilocal search for the defect's structures."]}}